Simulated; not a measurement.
{"material": "amorphous Mg₀.₉Sr₀.₁O₀.₇₃N₀.₁₈ on GaN", "family": "amorphous insulators on GaN and silicon carbide", "design": {"channel": "GaN", "host": "Mg", "guest": "Sr", "share": 0.1, "nitrogen": 0.2}, "what": "one cell of amorphous Mg₀.₉Sr₀.₁O₀.₇₃N₀.₁₈", "formula": "Mg62Sr7N12O51", "method": "Quenched from the melt with the learned potential PET-MAD, which also gave the vibrations, and relaxed with its cell in r²SCAN (our DFT code). The gap with vibrations is from one snapshot, so its difference from the gap at rest is noisy. A gap is at Γ. It passes over one filled level for every 20 anions, and up to as many empty ones that are spread over fewer than ten atoms. The optical permittivity is from r²SCAN in VASP.", "check_against_measurements": {"summary": "Barriers for holes were compared with 18 photoemission values from three groups, mostly of simple oxides on GaN. A change of insulator within one group's values was 0.63 eV off, against 1.03 eV for predicting no change, but among the metal oxides alone it was hardly better than predicting no change. Barriers for electrons failed the same check (1.6 eV off, no better than no change), and oxynitrides, the interface's own dipole and the other properties are unchecked.", "properties": {"barrier for holes": {"bar": "missed, with an error in a change of 0.63 eV, where 0.5 was allowed and predicting no change gives 1.03", "least_change_taken_as_resolved": "0.65 eV"}}, "failed": {"barrier for electrons": "an error in a change of 1.63 eV, against a bar of 0.50 and 1.60 for predicting no change"}}, "known_limit": "Against 12 measured cases on GaN and SiC, ten of this method's conduction edges were within about 0.8 eV, as often high as low. MgO's was about 3 eV too low, and that of an oxide of Al and Ti 1.5 eV too high. So a change in the barrier for electrons between insulators was no better than predicting none.", "caveats": ["By our own rule, a cell is partly crystallised if its cations' strongest Bragg peak is over half a perfect crystal's. Glassy ones have 0.15 to 0.4 of it, and some lie between.", "The hybrid's gaps of these glasses can miss those of real films by about 2 eV either way. Silica's is 9.9 eV against a measured 8.9 (Afanas'ev and Stesmans, 2000), and MgO's barriers on GaN are 2.3 eV for holes and 0.1 for electrons, against a measured 1.2 and 2.8 (Supardan and colleagues, 2019)."], "quench_ps": 13.8, "partly_crystallised": false, "density_g_cm3": 2.997, "optical_permittivity_zz": 3.419, "gap_ev": {"r2scan": 2.057, "hse06": 2.786, "dielectric_dependent_pbe0": 3.831, "dielectric_dependent_pbe0_with_vibrations": 3.788}, "cations": {"Mg": {"anions_around": 4.258, "median_bond_angstrom": 2.036}, "Sr": {"anions_around": 6.0, "median_bond_angstrom": 2.616}}, "largest_force_left_ev_angstrom": 0.038, "structure_from_learned_potential": {"lattice_angstrom": [[11.968, 0.0, 0.0], [0.0, 11.968, 0.0], [0.0, 0.0, 11.968]], "sites_fractional": [["Mg", 0.6954, 0.4774, 0.7839], ["Mg", 0.5854, 0.8233, 0.9378], ["Mg", 0.3197, 0.9116, 0.3845], ["Mg", 0.8514, 0.4701, 0.0967], ["O", 0.2538, 0.9141, 0.5323], ["N", 0.3284, 0.0696, 0.3071], ["O", 0.7761, 0.0563, 0.7956], ["O", 0.0256, 0.6381, 0.2914], ["Mg", 0.6149, 0.0199, 0.7996], ["O", 0.0953, 0.045, 0.654], ["Mg", 0.7127, 0.1407, 0.3841], ["O", 0.9286, 0.6376, 0.5126], ["O", 0.994, 0.8878, 0.4201], ["Mg", 0.7271, 0.2302, 0.7771], ["N", 0.3669, 0.2335, 0.8728], ["N", 0.7986, 0.4952, 0.9243], ["Mg", 0.3467, 0.672, 0.5048], ["Mg", 0.5092, 0.0847, 0.2601], ["Mg", 0.7872, 0.2955, 0.5503], ["O", 0.5474, 0.4799, 0.8844], ["O", 0.6477, 0.7503, 0.2981], ["Sr", 0.4941, 0.6028, 0.7172], ["Mg", 0.7596, 0.4247, 0.3446], ["O", 0.0857, 0.3631, 0.8688], ["Sr", 0.6101, 0.8864, 0.4466], ["Mg", 0.825, 0.9424, 0.9], ["O", 0.3774, 0.7938, 0.1118], ["O", 0.9899, 0.541, 0.74], ["Mg", 0.3411, 0.2805, 0.0308], ["Mg", 0.3324, 0.2248, 0.2282], ["Mg", 0.3232, 0.0694, 0.8753], ["Mg", 0.0547, 0.773, 0.9198], ["O", 0.8247, 0.6332, 0.1489], ["Mg", 0.1721, 0.0963, 0.0528], ["Mg", 0.6601, 0.5972, 0.1863], ["O", 0.1859, 0.8012, 0.8412], ["Mg", 0.5837, 0.3112, 0.2665], ["Mg", 0.8559, 0.6239, 0.7942], ["N", 0.0802, 0.0037, 0.1695], ["Mg", 0.16, 0.4014, 0.0151], ["Sr", 0.4375, 0.6083, 0.0202], ["O", 0.9055, 0.2404, 0.1266], ["Mg", 0.983, 0.9263, 0.0597], ["Mg", 0.5539, 0.6406, 0.3816], ["Mg", 0.1609, 0.6752, 0.3717], ["O", 0.2622, 0.5763, 0.2825], ["O", 0.444, 0.5478, 0.4676], ["Mg", 0.5444, 0.7918, 0.1813], ["O", 0.215, 0.8126, 0.2942], ["Mg", 0.1591, 0.097, 0.2855], ["Sr", 0.8344, 0.7224, 0.3323], ["O", 0.4571, 0.7638, 0.8594], ["O", 0.3676, 0.7341, 0.6477], ["Mg", 0.7126, 0.0081, 0.1698], ["O", 0.5271, 0.9986, 0.9355], ["Mg", 0.4331, 0.2475, 0.7198], ["Mg", 0.7429, 0.2508, 0.1143], ["Mg", 0.1969, 0.253, 0.8299], ["Mg", 0.9805, 0.5017, 0.9145], ["Mg", 0.9893, 0.5205, 0.4139], ["O", 0.1854, 0.6032, 0.5164], ["Mg", 0.929, 0.7945, 0.5505], ["O", 0.0721, 0.3987, 0.3355], ["O", 0.7899, 0.8618, 0.5706], ["O", 0.5588, 0.9519, 0.18], ["Mg", 0.2287, 0.8082, 0.6808], ["O", 0.6956, 0.3631, 0.667], ["Sr", 0.5414, 0.3846, 0.5272], ["O", 0.3985, 0.4116, 0.6945], ["Mg", 0.7017, 0.7941, 0.6978], ["Mg", 0.1262, 0.51, 0.2288], ["O", 0.7007, 0.5614, 0.41], ["N", 0.8407, 0.1336, 0.5322], ["Mg", 0.9294, 0.095, 0.2017], ["O", 0.1456, 0.1116, 0.8874], ["Mg", 0.9179, 0.0379, 0.4181], ["O", 0.4435, 0.1692, 0.1018], ["Sr", 0.9392, 0.1865, 0.9264], ["N", 0.1955, 0.2543, 0.1229], ["O", 0.3181, 0.4417, 0.9924], ["N", 0.4252, 0.3191, 0.3359], ["N", 0.5874, 0.9307, 0.6585], ["O", 0.8784, 0.409, 0.4657], ["O", 0.6183, 0.7101, 0.0555], ["Sr", 0.2562, 0.3923, 0.5415], ["Mg", 0.7721, 0.6747, 0.9908], ["O", 0.9377, 0.6701, 0.9365], ["Mg", 0.3237, 0.8436, 0.9091], ["N", 0.6982, 0.4151, 0.1703], ["Mg", 0.5243, 0.0828, 0.5994], ["Mg", 0.1101, 0.9701, 0.8049], ["Mg", 0.2667, 0.0512, 0.6228], ["O", 0.49, 0.5998, 0.2273], ["O", 0.8095, 0.0208, 0.3011], ["O", 0.5571, 0.0813, 0.4287], ["Mg", 0.9795, 0.1631, 0.6393], ["O", 0.0713, 0.7886, 0.0934], ["O", 0.5737, 0.1667, 0.7421], ["O", 0.2877, 0.9759, 0.0099], ["O", 0.9858, 0.9231, 0.898], ["O", 0.4255, 0.7755, 0.3904], ["Mg", 0.3965, 0.4852, 0.3125], ["Mg", 0.0622, 0.862, 0.2702], ["Mg", 0.2227, 0.8717, 0.1293], ["O", 0.836, 0.0023, 0.0606], ["Mg", 0.437, 0.9932, 0.0769], ["O", 0.0665, 0.794, 0.6364], ["Mg", 0.0003, 0.3793, 0.7211], ["Mg", 0.4029, 0.4068, 0.858], ["Mg", 0.786, 0.5577, 0.553], ["O", 0.8954, 0.2573, 0.7475], ["O", 0.6812, 0.3004, 0.4109], ["N", 0.0311, 0.4795, 0.0898], ["Mg", 0.4014, 0.1689, 0.4278], ["Mg", 0.0977, 0.9249, 0.5422], ["Mg", 0.6596, 0.4157, 0.9889], ["N", 0.7141, 0.6234, 0.6932], ["Mg", 0.7726, 0.0128, 0.6328], ["N", 0.3732, 0.1741, 0.5873], ["Mg", 0.3508, 0.7094, 0.2528], ["Mg", 0.5332, 0.1736, 0.9508], ["Mg", 0.0043, 0.2915, 0.4403], ["O", 0.0179, 0.1578, 0.3433], ["Mg", 0.9877, 0.6483, 0.1149], ["Mg", 0.4459, 0.8603, 0.7137], ["O", 0.0747, 0.3024, 0.5934], ["O", 0.6804, 0.2509, 0.9562], ["Mg", 0.0417, 0.3078, 0.1923], ["Mg", 0.0611, 0.6297, 0.6229], ["O", 0.6534, 0.1636, 0.2199], ["O", 0.3145, 0.9572, 0.759], ["O", 0.7337, 0.8112, 0.8688]]}, "structure_after_r2scan": {"lattice_angstrom": [[11.95, 0.114, 0.07], [0.114, 12.006, 0.187], [0.07, 0.187, 11.991]], "sites_fractional": [["Mg", 0.7007, 0.4814, 0.7842], ["Mg", 0.5836, 0.8218, 0.9356], ["Mg", 0.3162, 0.911, 0.387], ["Mg", 0.852, 0.4692, 0.0948], ["O", 0.2523, 0.9129, 0.5369], ["N", 0.3279, 0.0702, 0.3094], ["O", 0.7686, 0.058, 0.7955], ["O", 0.0258, 0.6312, 0.2896], ["Mg", 0.6077, 0.028, 0.795], ["O", 0.0929, 0.0398, 0.6568], ["Mg", 0.7108, 0.14, 0.384], ["O", 0.9257, 0.6303, 0.5112], ["O", 0.9943, 0.887, 0.4242], ["Mg", 0.7311, 0.2311, 0.7711], ["N", 0.3733, 0.2324, 0.8747], ["N", 0.8001, 0.496, 0.9244], ["Mg", 0.3434, 0.6707, 0.5078], ["Mg", 0.5074, 0.0851, 0.2578], ["Mg", 0.7881, 0.2955, 0.541], ["O", 0.5484, 0.4813, 0.8838], ["O", 0.6486, 0.7532, 0.302], ["Sr", 0.4967, 0.6031, 0.7173], ["Mg", 0.7581, 0.4233, 0.3411], ["O", 0.0907, 0.3646, 0.868], ["Sr", 0.6097, 0.8838, 0.4502], ["Mg", 0.8218, 0.9457, 0.9014], ["O", 0.3803, 0.8019, 0.1113], ["O", 0.9884, 0.5363, 0.7375], ["Mg", 0.3419, 0.2791, 0.0309], ["Mg", 0.33, 0.2291, 0.2307], ["Mg", 0.3477, 0.0656, 0.8766], ["Mg", 0.0491, 0.7776, 0.919], ["O", 0.8237, 0.6297, 0.1477], ["Mg", 0.1737, 0.0993, 0.05], ["Mg", 0.6596, 0.5937, 0.1829], ["O", 0.1847, 0.8056, 0.8461], ["Mg", 0.5817, 0.3113, 0.2677], ["Mg", 0.8589, 0.6263, 0.7901], ["N", 0.0805, 0.0054, 0.1674], ["Mg", 0.162, 0.4011, 0.0129], ["Sr", 0.4371, 0.608, 0.0223], ["O", 0.9061, 0.2428, 0.1303], ["Mg", 0.982, 0.9308, 0.0602], ["Mg", 0.5529, 0.641, 0.3818], ["Mg", 0.1605, 0.6716, 0.3648], ["O", 0.2642, 0.5795, 0.2724], ["O", 0.4409, 0.5471, 0.4657], ["Mg", 0.5494, 0.7924, 0.1812], ["O", 0.213, 0.8142, 0.2939], ["Mg", 0.16, 0.0973, 0.2809], ["Sr", 0.8333, 0.712, 0.3319], ["O", 0.4559, 0.7645, 0.8611], ["O", 0.3643, 0.7317, 0.65], ["Mg", 0.7141, 0.0099, 0.1749], ["O", 0.5154, 0.0064, 0.9317], ["Mg", 0.4326, 0.2469, 0.717], ["Mg", 0.7436, 0.2525, 0.1165], ["Mg", 0.2018, 0.2519, 0.8318], ["Mg", 0.9819, 0.5014, 0.9127], ["Mg", 0.993, 0.5143, 0.4129], ["O", 0.1848, 0.5976, 0.5106], ["Mg", 0.926, 0.7879, 0.55], ["O", 0.0836, 0.3937, 0.3363], ["O", 0.792, 0.867, 0.5748], ["O", 0.5609, 0.953, 0.1784], ["Mg", 0.2233, 0.8031, 0.6859], ["O", 0.7103, 0.3804, 0.657], ["Sr", 0.542, 0.385, 0.5292], ["O", 0.4025, 0.4115, 0.6929], ["Mg", 0.7013, 0.7993, 0.7017], ["Mg", 0.1305, 0.5074, 0.2265], ["O", 0.6973, 0.5556, 0.412], ["N", 0.8416, 0.1349, 0.5347], ["Mg", 0.932, 0.0972, 0.2075], ["O", 0.1393, 0.1173, 0.8894], ["Mg", 0.9165, 0.0366, 0.4237], ["O", 0.4429, 0.1682, 0.1078], ["Sr", 0.94, 0.1845, 0.9316], ["N", 0.196, 0.2531, 0.1223], ["O", 0.3208, 0.4411, 0.9906], ["N", 0.4223, 0.3207, 0.3357], ["N", 0.5827, 0.9323, 0.6611], ["O", 0.8813, 0.4022, 0.4519], ["O", 0.6181, 0.7092, 0.0548], ["Sr", 0.2565, 0.3869, 0.5359], ["Mg", 0.7732, 0.6745, 0.9878], ["O", 0.9386, 0.6695, 0.9319], ["Mg", 0.3221, 0.8453, 0.9118], ["N", 0.6958, 0.4154, 0.1693], ["Mg", 0.5223, 0.0834, 0.5937], ["Mg", 0.117, 0.9768, 0.8131], ["Mg", 0.2633, 0.0498, 0.624], ["O", 0.4928, 0.6039, 0.2285], ["O", 0.8109, 0.0219, 0.3048], ["O", 0.5559, 0.08, 0.4269], ["Mg", 0.9789, 0.1616, 0.6429], ["O", 0.0664, 0.7894, 0.093], ["O", 0.5816, 0.1755, 0.7186], ["O", 0.286, 0.9786, 0.0094], ["O", 0.9842, 0.9296, 0.8989], ["O", 0.4231, 0.7747, 0.3917], ["Mg", 0.3972, 0.4883, 0.3124], ["Mg", 0.0598, 0.8685, 0.2751], ["Mg", 0.2165, 0.8724, 0.1278], ["O", 0.8332, 0.0044, 0.0616], ["Mg", 0.4318, 0.986, 0.0828], ["O", 0.0643, 0.7837, 0.6363], ["Mg", 0.0017, 0.3753, 0.7226], ["Mg", 0.4075, 0.4051, 0.8566], ["Mg", 0.7809, 0.5489, 0.5579], ["O", 0.8981, 0.2543, 0.7529], ["O", 0.6793, 0.2987, 0.4088], ["N", 0.0323, 0.4782, 0.0899], ["Mg", 0.3984, 0.1686, 0.4277], ["Mg", 0.0946, 0.9212, 0.5475], ["Mg", 0.661, 0.4169, 0.9886], ["N", 0.7145, 0.6303, 0.6939], ["Mg", 0.7709, 0.0158, 0.6348], ["N", 0.3679, 0.1745, 0.5878], ["Mg", 0.3529, 0.7141, 0.2532], ["Mg", 0.5361, 0.1737, 0.9668], ["Mg", 0.0084, 0.2859, 0.4384], ["O", 0.0188, 0.1531, 0.3451], ["Mg", 0.9871, 0.6466, 0.1143], ["Mg", 0.4409, 0.8592, 0.7123], ["O", 0.0733, 0.3004, 0.5921], ["O", 0.6792, 0.252, 0.9585], ["Mg", 0.0432, 0.311, 0.1905], ["Mg", 0.0603, 0.6221, 0.6179], ["O", 0.6524, 0.1641, 0.2202], ["O", 0.3143, 0.96, 0.7632], ["O", 0.7338, 0.8148, 0.8712]]}, "run_times": ["r²SCAN and HSE06 on the channel's crystal in our DFT code (4 atoms): 11 s on 16 vCPUs (Intel Xeon).", "melt, quench and vibrations of the glass with PET-MAD, 6 runs (132 atoms): 2,327 to 2,638 s each on 4 vCPUs (AMD EPYC).", "r²SCAN relaxation of the glass in our DFT code, 6 runs (132 atoms): 202 to 962 s each on 16 vCPUs (AMD EPYC, Intel Xeon).", "levels of the glass in our DFT code, once with HSE06 and twice with dielectric-dependent PBE0, 6 runs (132 atoms): 312 to 598 s each on 16 vCPUs (AMD EPYC, Intel Xeon).", "melt and quench of the insulator on the channel with PET-MAD, 10 runs (310 atoms): 748 to 3,201 s each on 16 vCPUs (AMD EPYC, Intel Xeon).", "r²SCAN relaxation of the stack in our DFT code, 10 runs (400 atoms): 369 to 1,045 s each on 16 vCPUs (AMD EPYC)."]}